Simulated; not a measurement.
{"formula": "C11H14Ag2I3NS2", "space_group": "P-1", "property": "electric field gradients and quadrupole couplings", "method": {"name": "r²SCAN+rVV10", "program": "dft", "known_error": "In our tests on 74 crystals, 83 quadrupole couplings of various elements lay typically 10% from the measured ones, and within 25% four times in five, though small ones can be far off."}, "notes": ["The gradients are for atoms at rest. Vzz is the tensor's principal value of largest size. A coupling is the size of eQVzz/h, for the isotope's tabulated quadrupole moment Q (Stone, IAEA, INDC(NDS)-0833, 2021). A site's number counts its element's sites in the structure's order.", "Spin–orbit coupling is left out, which can move the gradients at and beside I. In our tests it moved some heavy elements' by next to nothing, and Bi's in Bi₂Se₃ by over half.", "Our tests had no ²H, and no ¹⁴N in a molecule. Where water or a CH₃, NH₃ or NH₄ group turns, a measured coupling is an average, and can be far smaller.", "The remaining notes are on the crystal's structure and ground state.", "r²SCAN+rVV10 puts Cu's and Ag's filled d levels too high, so such a compound's gap is typically 0.6 to 1.1 eV too narrow, and can close.", "With spin–orbit coupling a gap in r²SCAN+rVV10 is usually too narrow, so it needn't be nearer the real one than the gap without."], "caution": "Some of these results are doubtful; see the notes after them.", "structure": {"cell": {"a": 8.026, "b": 9.475, "c": 12.316, "alpha": 104.21, "beta": 99.93, "gamma": 91.82}, "sites": [["Ag", "2i", 0.0912, 0.4582, 0.0978], ["Ag", "2i", 0.2743, 0.5251, 0.918], ["C", "2i", 0.143, 0.1765, 0.477], ["C", "2i", 0.1564, 0.0562, 0.3876], ["C", "2i", 0.2095, 0.1793, 0.5894], ["C", "2i", 0.2381, 0.9357, 0.4075], ["C", "2i", 0.2534, 0.5877, 0.4557], ["C", "2i", 0.267, 0.0324, 0.0836], ["C", "2i", 0.2906, 0.0583, 0.6098], ["C", "2i", 0.3059, 0.9386, 0.52], ["C", "2i", 0.4091, 0.1525, 0.1136], ["C", "2i", 0.413, 0.6896, 0.4813], ["C", "2i", 0.4438, 0.8624, 0.6719], ["N", "2i", 0.3933, 0.8305, 0.5584], ["H", "2i", 0.0789, 0.2688, 0.4576], ["H", "2i", 0.101, 0.0566, 0.301], ["H", "2i", 0.1447, 0.6354, 0.416], ["H", "2i", 0.1489, 0.077, 0.1032], ["H", "2i", 0.1982, 0.2716, 0.6591], ["H", "2i", 0.246, 0.8424, 0.3375], ["H", "2i", 0.2252, 0.5638, 0.5333], ["H", "2i", 0.2449, 0.9815, -0.008], ["H", "2i", 0.269, 0.4859, 0.395], ["H", "2i", 0.2951, 0.9465, 0.1275], ["H", "2i", 0.3764, 0.2377, 0.0694], ["H", "2i", 0.4431, 0.7119, 0.4038], ["H", "2i", 0.4762, 0.3554, 0.4788], ["H", "2i", 0.4691, 0.8843, 0.906], ["S", "2i", 0.3851, 0.0289, 0.7397], ["S", "2i", 0.4491, 0.2558, 0.2625], ["I", "2i", 0.0661, 0.2502, 0.8775], ["I", "2i", 0.0922, 0.6867, 0.781], ["I", "2i", 0.4262, 0.5934, 0.1589]], "relaxed_in": "r²SCAN+rVV10", "starting_structure": "a measured one from the Crystallography Open Database"}, "values": {"sites": {"Ag1": {"Vzz_1e21_V_per_m2": -5.1, "asymmetry": 0.94}, "Ag2": {"Vzz_1e21_V_per_m2": -4.54, "asymmetry": 0.19}, "C1": {"Vzz_1e21_V_per_m2": 2.88, "asymmetry": 0.05}, "C2": {"Vzz_1e21_V_per_m2": 3.28, "asymmetry": 0.1}, "C3": {"Vzz_1e21_V_per_m2": 2.74, "asymmetry": 0.43}, "C4": {"Vzz_1e21_V_per_m2": 2.32, "asymmetry": 0.47}, "C5": {"Vzz_1e21_V_per_m2": 1.13, "asymmetry": 0.09}, "C6": {"Vzz_1e21_V_per_m2": 1.31, "asymmetry": 0.19}, "C7": {"Vzz_1e21_V_per_m2": -2.34, "asymmetry": 0.44}, "C8": {"Vzz_1e21_V_per_m2": -2.62, "asymmetry": 0.31}, "C9": {"Vzz_1e21_V_per_m2": 3.63, "asymmetry": 0.13}, "C10": {"Vzz_1e21_V_per_m2": 4.02, "asymmetry": 0.21}, "C11": {"Vzz_1e21_V_per_m2": 1.06, "asymmetry": 0.89}, "N": {"Vzz_1e21_V_per_m2": -6.02, "asymmetry": 0.21, "isotope": "14N", "quadrupole_coupling_size_MHz": 2.98, "highest_NQR_line_MHz": 2.39}, "H1": {"Vzz_1e21_V_per_m2": 2.84, "asymmetry": 0.06, "isotope": "2H", "quadrupole_coupling_size_MHz": 0.196, "highest_NQR_line_MHz": 0.15}, "H2": {"Vzz_1e21_V_per_m2": 2.83, "asymmetry": 0.05, "isotope": "2H", "quadrupole_coupling_size_MHz": 0.195, "highest_NQR_line_MHz": 0.149}, "H3": {"Vzz_1e21_V_per_m2": 2.78, "asymmetry": 0.04, "isotope": "2H", "quadrupole_coupling_size_MHz": 0.192, "highest_NQR_line_MHz": 0.146}, "H4": {"Vzz_1e21_V_per_m2": 2.74, "asymmetry": 0.03, "isotope": "2H", "quadrupole_coupling_size_MHz": 0.19, "highest_NQR_line_MHz": 0.144}, "H5": {"Vzz_1e21_V_per_m2": 2.81, "asymmetry": 0.07, "isotope": "2H", "quadrupole_coupling_size_MHz": 0.194, "highest_NQR_line_MHz": 0.149}, "H6": {"Vzz_1e21_V_per_m2": 2.81, "asymmetry": 0.08, "isotope": "2H", "quadrupole_coupling_size_MHz": 0.194, "highest_NQR_line_MHz": 0.149}, "H7": {"Vzz_1e21_V_per_m2": 2.73, "asymmetry": 0.03, "isotope": "2H", "quadrupole_coupling_size_MHz": 0.188, "highest_NQR_line_MHz": 0.143}, "H8": {"Vzz_1e21_V_per_m2": 2.75, "asymmetry": 0.04, "isotope": "2H", "quadrupole_coupling_size_MHz": 0.19, "highest_NQR_line_MHz": 0.144}, "H9": {"Vzz_1e21_V_per_m2": 2.79, "asymmetry": 0.03, "isotope": "2H", "quadrupole_coupling_size_MHz": 0.193, "highest_NQR_line_MHz": 0.146}, "H10": {"Vzz_1e21_V_per_m2": 2.78, "asymmetry": 0.04, "isotope": "2H", "quadrupole_coupling_size_MHz": 0.192, "highest_NQR_line_MHz": 0.146}, "H11": {"Vzz_1e21_V_per_m2": 2.63, "asymmetry": 0.05, "isotope": "2H", "quadrupole_coupling_size_MHz": 0.182, "highest_NQR_line_MHz": 0.139}, "H12": {"Vzz_1e21_V_per_m2": 2.64, "asymmetry": 0.07, "isotope": "2H", "quadrupole_coupling_size_MHz": 0.183, "highest_NQR_line_MHz": 0.14}, "H13": {"Vzz_1e21_V_per_m2": 2.7, "asymmetry": 0.09, "isotope": "2H", "quadrupole_coupling_size_MHz": 0.187, "highest_NQR_line_MHz": 0.144}, "H14": {"Vzz_1e21_V_per_m2": 2.7, "asymmetry": 0.04, "isotope": "2H", "quadrupole_coupling_size_MHz": 0.186, "highest_NQR_line_MHz": 0.142}, "S1": {"Vzz_1e21_V_per_m2": 18.6, "asymmetry": 0.69, "isotope": "33S", "quadrupole_coupling_size_MHz": 31.2, "highest_NQR_line_MHz": 16.8}, "S2": {"Vzz_1e21_V_per_m2": -20.0, "asymmetry": 1.0, "isotope": "33S", "quadrupole_coupling_size_MHz": 33.5, "highest_NQR_line_MHz": 19.3}, "I1": {"Vzz_1e21_V_per_m2": 31.3, "asymmetry": 0.1, "Vzz_axis": "at 31° to its shortest bond (to Ag)", "isotope": "127I", "quadrupole_coupling_size_MHz": 522, "highest_NQR_line_MHz": 156}, "I2": {"Vzz_1e21_V_per_m2": 27.6, "asymmetry": 0.87, "Vzz_axis": "at 29° to its shortest bond (to Ag)", "isotope": "127I", "quadrupole_coupling_size_MHz": 458, "highest_NQR_line_MHz": 124}, "I3": {"Vzz_1e21_V_per_m2": 19.8, "asymmetry": 0.86, "Vzz_axis": "at 16° to its shortest bond (to Ag)", "isotope": "127I", "quadrupole_coupling_size_MHz": 330, "highest_NQR_line_MHz": 89.2}}}, "ground_state": {"method": "r²SCAN+rVV10", "program": "dft", "energy_above_hull_meV_per_atom": 116, "magnetic_order": "none"}, "notes_on_the_results": {"notes": ["By Löwdin's projections, I1's p orbital along the axis of Vzz holds 1.74 electrons, and the two across it 1.90 each on average; I2's p orbital along the axis of Vzz holds 1.75 electrons, and the two across it 1.91 each on average; I3's p orbital along the axis of Vzz holds 1.77 electrons, and the two across it 1.88 each on average. These counts move charge from anions to cations, so they compare only between sites with like neighbours, and to about 0.03 electron. In our tests an imbalance of under 0.2 electron followed the gradient poorly.", "Where the asymmetry is near 1, Vzz's sign and axis say little.", "The remaining notes are on the crystal's structure and ground state.", "The ground state's band edges weren't searched for again with spin–orbit coupling, so its gap with that may be too wide."]}, "run_times": {"this_property": ["r²SCAN+rVV10 single point with electric field gradients (66 atoms, 48 k-points): 32 s on 16 vCPUs (AMD EPYC).", "r²SCAN+rVV10 single point (66 atoms, 48 k-points): 67 s on 16 vCPUs (AMD EPYC).", "Together these used 26 vCPU-minutes."]}}